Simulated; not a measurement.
{"formula": "BaSi7P10", "space_group": "P1", "property": "point defect", "of": {"defect": "interstitial Si"}, "method": {"name": "HSE06 supercell at one k-point, with the atoms held where r²SCAN left them after a search in PBEsol, and corrected for its size", "program": "VASP 6.6.1, with our DFT code for the band gap and the permittivities, and pydefect 0.10.1 for the correction", "known_error": "This sort of defect wasn't checked systematically, but donors' levels deeper than 0.1 eV were 0.3 eV from measured ones on average, and anion vacancies' 0.5 eV."}, "notes": ["Charges from +4 to 0 were calculated, in a supercell of 54 atoms whose images lie 9.6 Å apart. There, at one mean-value k-point, away from Γ, VASP relaxed 19 defect structures with PBEsol, and then, with r²SCAN, the best at each charge that the defect held. A relaxation stops, often at its first step in the second functional, once it is predicted to gain under 4 meV more in the first or 8 meV in the second, and that gain is counted. One that runs out of steps may have up to 50 meV left. The size correction (after Kumagai and Oba) uses a static permittivity of 13.2 to 14.4 by axis.", "Only its likeliest places were calculated, so a lower one may have been missed. Only the nearest neighbours are listed, so longer bonds may be left out.", "A shallow level's depth isn't the hybrid's own, since the model takes its mass and permittivity from the study in r²SCAN."], "caution": "Some of these results are doubtful; see the notes after them.", "structure": {"cell": {"a": 6.218, "b": 8.157, "c": 8.203, "alpha": 106.8, "beta": 98.75, "gamma": 105.32}, "sites": [["Ba", "1a", -0.002, 0.0011, 0.0004], ["Si", "1a", 0.0407, 0.825, 0.4482], ["Si", "1a", 0.2354, 0.586, 0.0878], ["Si", "1a", 0.4145, 0.2986, 0.7394], ["Si", "1a", 0.4861, 0.6427, 0.5236], ["Si", "1a", 0.5692, 0.0114, 0.3634], ["Si", "1a", 0.6651, 0.3833, 0.1722], ["Si", "1a", 0.9463, 0.4645, 0.6196], ["P", "1a", 0.1008, 0.3566, 0.8182], ["P", "1a", 0.2087, 0.7265, 0.6459], ["P", "1a", 0.2784, 0.092, 0.4575], ["P", "1a", 0.3527, 0.4327, 0.2535], ["P", "1a", 0.4493, 0.8453, 0.0837], ["P", "1a", 0.5436, 0.1678, 0.9136], ["P", "1a", 0.6659, 0.554, 0.7262], ["P", "1a", 0.7554, 0.9069, 0.5576], ["P", "1a", 0.8352, 0.255, 0.3486], ["P", "1a", 0.9178, 0.6393, 0.1659]], "relaxed_in": "r²SCAN", "starting_structure": "a calculated one from the Open Quantum Materials Database"}, "values": {"host_band_gap_eV": 1.38, "stable_charges": [2, 1, 0], "further_charges_may_be_stable": true, "transition_levels": [{"charges": "+2/+1", "above_valence_band_eV": 1.27, "below_conduction_band_eV": 0.11, "kind": "shallow donor"}, {"charges": "+1/0", "above_valence_band_eV": 1.35, "below_conduction_band_eV": 0.03, "kind": "shallow donor"}]}, "ground_state": {"method": "r²SCAN", "program": "our DFT code", "energy_above_hull_meV_per_atom": 0, "magnetic_order": "none"}, "notes_on_the_results": {"notes": ["VASP then ran HSE06 on three of the defect's structures and on the perfect cell, with the atoms held. Those are the states that were stable in r²SCAN or might become so, and the hybrid hasn't tested any other charge. The valence-band top is the perfect cell's highest level, moved by r²SCAN's step from its k-point to the true top, and the gap of 1.4 eV is HSE06's by our DFT code.", "As the Fermi level rises through the gap, the defect's charge goes from +2 to +1, then 0. (+2/+1) is shallow: no deeper state of its electron was found, and a hydrogen-like model with a calculated band mass of 0.38 free-electron masses binds it by roughly 0.11 eV. (+1/0) is shallow: no deeper state of its electron was found, and a hydrogen-like model with a calculated band mass of 0.38 free-electron masses binds it by roughly 0.027 eV. No negative state was found to be stable in the gap.", "Counting from the valence-band top, the study from r²SCAN's energies, in the same gap, has (+2/+1) shallow, about 0.11 eV from the conduction-band bottom by a hydrogen-like model; (+1/0) shallow, about 0.027 eV from the conduction-band bottom by a hydrogen-like model.", "At a charge of +2, it has 3 P at 2.29 to 2.32 Å, and one Ba atom has moved 0.8 Å away from it.", "In HSE06 some of the charge is in a band at a charge of +1, so that state is left out.", "No run was made at a negative charge, since the search stops where PBEsol shows no level of the defect's own for more electrons, so such a state isn't ruled out.", "These further numbers aren't settled. A state at a charge of +1 isn't counted, since some of the charge is in a band. If it is counted, then by HSE06's own states, at +3, +2 and +1, (+2/+1) lies 0.15 eV below the conduction-band bottom. The energy of so spread an electron depends on the cell. At its one k-point, the perfect crystal's lowest empty level lies 0.37 eV above the conduction-band bottom, and the electron gains up to 0.12 eV by exchange with itself.", "The remaining notes are on the crystal's structure and ground state.", "At its size, the gap in r²SCAN is typically 20 to 40% too narrow, by our tests, and can be under half the real one."]}, "run_times": {"this_property": ["Our DFT code, r²SCAN single point (18 atoms, 36 k-points): 16 s on 4 vCPUs (AMD EPYC).", "Our DFT code, HSE06 single point with band energies (18 atoms, 45 k-points, bands at 5 k-points): 11 min on 32 vCPUs (AMD EPYC).", "Our DFT code, r²SCAN single point with band energies (18 atoms, 60 k-points, bands at 4 k-points): 9 s on 16 vCPUs (AMD EPYC).", "Our DFT code, r²SCAN DFPT Γ-point phonons, permittivity and Born charges with their ground state (18 atoms, 80 k-points, further k-points of its own for the field's response): 3.5 min on 16 vCPUs (AMD EPYC).", "pydefect, finite-size charge corrections, 20 runs: 2 to 3 s each on 4 vCPUs, summing to 46 s.", "Its runs, timed or not, include those on the perfect crystal, and the semilocal search for the defect's structures."]}}